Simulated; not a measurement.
{"formula": "WFePt4", "space_group": "P4/mmm", "property": "magnetic ground state among collinear orders", "method": {"name": "r²SCAN", "program": "dft", "known_error": "On metals of V to Ni other than oxides and halides in our tests, it told rightly whether a magnet has a net moment or is an antiferromagnet in 82 of 96, made strong magnets' net moments 14% too large on average, and gave moments to 13 of 22 that have no magnetic order. Its competing phases and elements may have used any of our builds. Put on one zero, their energies agreed within 0.13 meV per atom in nine of ten, but about one magnetic run in fifty ended in another state."}, "notes": ["The moments are spins alone, and a site's is that within a sphere whose radius is about 0.4 of its atom's shortest bond.", "A label such as Pt1 counts that element's sites, in the structure's order.", "The values with spin–orbit coupling rest on a further run, with no atom moved and the spins started along c. All the others leave it out.", "r²SCAN puts the magnetic metals Cr, Fe and Co too low in energy beside many of their compounds, so one that has been made can seem unstable, most of all where that element is among its competing phases.", "Plain r²SCAN's moments in the antiferromagnetic metals that we tested were about right where the measured ones are large, but 1 to 2 μB too high where those are about 2 μB or less. Plain r²SCAN also gives moments, small or large, to many metals that have no magnetic order."], "caution": "Some of these results are doubtful; see the notes after them.", "values": {"magnetic_order": "antiferromagnetic", "kind_of_order_is_decided_in_this_method": true, "net_moment_μB_per_formula_unit": 0.0, "site_moments_μB": {"Fe": [3.35, -3.35], "Pt1": [0.3, -0.3], "Pt2": [0.07, -0.07]}, "with_spin_orbit": {"sizes_of_spin_moments_μB": {"Fe": 3.33, "Pt": {"from": 0.06, "to": 0.29}}}, "without_it_on_the_same_k_points": {"sizes_of_spin_moments_μB": {"Fe": 3.35, "Pt": {"from": 0.07, "to": 0.3}}}, "list_of_orders": [{"order": "the ground state's order (spins opposed in none of the Fe–Fe pairs at 2.76 Å and all at 11.69 Å)", "energy_meV_per_magnetic_atom": -10.7}, {"order": "spins opposed in none of the Fe–Fe pairs at 2.76 Å and half at 11.69 Å", "energy_meV_per_magnetic_atom": -0.4}, {"order": "parallel spins", "energy_meV_per_magnetic_atom": 0}, {"order": "spins opposed in 1/4 of the Fe–Fe pairs at 2.76 Å and all at 11.69 Å", "energy_meV_per_magnetic_atom": 72}, {"order": "spins opposed in all of the Fe–Fe pairs at 2.76 Å and none at 11.69 Å", "energy_meV_per_magnetic_atom": 105}]}, "structure": {"cell": {"a": 2.758, "c": 11.71}, "sites": [["W", "1a", 0, 0, 0], ["Fe", "1d", 0.5, 0.5, 0.5], ["Pt", "2g", 0, 0, 0.3469], ["Pt", "2h", 0.5, 0.5, 0.1641]], "relaxed_in": "r²SCAN", "starting_structure": "a calculated one from the Alexandria database"}, "ground_state": {"method": "r²SCAN", "program": "dft", "energy_above_hull_meV_per_atom": 24}, "notes_on_the_results": {"notes": ["By their coarse meshes of k-points, the list's energies can be several meV off.", "Spins are parallel out to 11.37 Å, and opposed in 1/3 of the Fe–Fe pairs at 11.70 Å and in all at 12.03 Å. The spins form alternating (001) layers, 11.7 Å apart.", "This is the lowest state found from ten collinear starts. The list's distances and energies, per Fe, are from rougher runs with fewer k-points, on the structure relaxed from parallel spins. With the two compared states relaxed and with the full k-points, this state lies 9.9 meV per Fe below parallel spins. The list leaves out further states, from +88 up."]}}